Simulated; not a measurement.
{"formula": "Sr4V3O10", "space_group": "I4/mmm", "property": "surface energy and work function", "of": {"face": "(1 0 3)", "terminations": ["Sr, with O at 0.28 Å and VO at 0.42 Å beneath it as cut", "O, with SrO at 0.38 Å beneath it as cut"]}, "method": {"name": "r²SCAN on a slab", "program": "dft", "known_error": "In our r²SCAN tests on four faces of Fe and Ni, work functions were 0.25 to 1.0 eV too low, and Fe's mean surface energy matched measurement; other magnets' are untested."}, "notes": ["The slab was started in the crystal's magnetic order, and no other was tried at the face.", "The surface stress is rough: in our test on one face of a metal, it went from 0.8 to 1.9 N/m with the mesh and the thickness.", "The moments are sizes, for each element's outermost atoms, however deep those lie. Each is within a sphere whose radius is about 0.4 of its atom's shortest bond, so a change in that bond at the face changes the value by that alone.", "The cut breaks 29.4 Sr–O (2.49 to 2.72 Å) and 6.9 V–O (1.92 to 1.97 Å) bonds per nm², for the two new faces together.", "The slab's two sides differ, so its energy and stress are their means, and any pair of numbers is in the order of the terminations.", "The slab's atoms weren't shaken in DFT, so any distortion that orders the orbitals at the face may have been missed. In our tests with a U on six faces whose ions have a choice of orbitals, shaking lowered two surface energies, by 12 and 23%.", "The slab is bare and stoichiometric. A learned potential (PET-OMat) chose its cut and starting positions, from which r²SCAN relaxed it, with its middle held. A reconstruction may have been missed, and no other thickness was tried.", "The remaining notes are on the crystal's structure and ground state.", "Without a U, r²SCAN can turn an insulating oxide or halide with moments into a metal.", "r²SCAN can give a metal moments that are too large, or that the real one lacks, and can choose the wrong order."], "caution": "Some of these results are doubtful; see the notes after them.", "structure": {"cell": {"a": 3.83, "c": 27.954}, "sites": [["Sr", "4e", 0, 0, 0.2975], ["Sr", "4e", 0, 0, 0.4316], ["V", "2a", 0, 0, 0], ["V", "4e", 0, 0, 0.1386], ["O", "4c", 0, 0.5, 0], ["O", "4e", 0, 0, 0.068], ["O", "4e", 0, 0, 0.2084], ["O", "8g", 0, 0.5, 0.1377]], "relaxed_in": "r²SCAN", "starting_structure": "a calculated one from the Materials Project", "slab": {"atoms": 51, "thickness_A": 10.6, "surface_cell": {"a": 3.83, "b": 15.23, "gamma": 97.2}}}, "values": {"mean_surface_energy_J_per_m2": 1.4, "work_function_eV": [2.63, 3.45], "mean_tensile_surface_stress_averaged_over_directions_N_per_m": 0.0, "outer_atoms_move_out_from_slab_middle_A": [{"Sr": -0.27}, {"O": 0.06}], "moment_within_spheres_of_topmost_atoms_μB": [{"V": 0.97}, {"V": 0.39}], "their_moment_within_spheres_in_the_crystal_μB": [{"V": 0.85}, {"V": 0.72}]}, "ground_state": {"method": "r²SCAN", "program": "dft", "energy_above_hull_meV_per_atom": 0, "magnetic_order": "ferromagnetic", "kind_of_order_is_decided_in_this_method": false}, "notes_on_the_results": {"notes": ["In r²SCAN+U (U = 1 eV on V) the crystal is a metal. Here it's relaxed and cut without the U, which our slabs keep only for closed shells, or for magnets with a clear gap. The slab's d or f electrons may still have settled in other orbitals than the crystal's, which isn't checked directly.", "Another cut of this face gives 1.44 J/m², as the mean of its two sides.", "The remaining notes are on the crystal's structure and ground state.", "Two compounds that might be among its lowest competing phases, Sr₁₆V₁₂O₃₉ (from the Materials Project, space group P1, with 67 atoms in its primitive cell) and Sr₂₀V₁₅O₄₉ (from the Materials Project, space group I4, with 84 atoms in its primitive cell), went uncalculated, so the energy above the hull may be too low.", "The magnetic order is undecided, since the lowest states are too close to rank with confidence.", "The V ions lie on a symmetry axis and, by a rough count from the net moment, may have their d level partly filled, and no run started from a Jahn–Teller distortion that alternates from ion to ion. So r²SCAN could have missed a gap that needs such a distortion, or an order of the orbitals or charges."]}, "run_times": {"this_property": ["The learned potential PET-OMat, first guess at the structure, which DFT may not use (17 atoms): 10 s on 4 vCPUs (AMD EPYC).", "The learned potential PET-OMat, screening and relaxations of candidate slabs, 4 runs: from 64 s (at most 96 atoms, 1 face) to 6.1 min (at most 171 atoms, 4 faces) on 16 vCPUs (AMD EPYC), summing to 13 min.", "r²SCAN relaxation in a fixed cell, 4 runs (spin-polarised, cell with vacuum): from 88 s (17 atoms, 100 k-points, 7 steps) to 44 min (51 atoms, 30 k-points, 10 steps) on 16 vCPUs (AMD EPYC), summing to 1.9 h.", "r²SCAN relaxation in a fixed cell (51 atoms, 30 k-points, spin-polarised, cell with vacuum, 20 steps): 3.4 h on 32 vCPUs (AMD EPYC).", "r²SCAN single point, 8 runs (spin-polarised): from 37 s (17 atoms, 225 k-points, cell with vacuum) to 31 min (51 atoms, 60 k-points, cell with vacuum) on 16 vCPUs, summing to 98 min.", "r²SCAN relaxation in a fixed cell, with its SCF unconverged (51 atoms, 30 k-points, spin-polarised, cell with vacuum): 27 min on 16 vCPUs (AMD EPYC).", "Together these used 177 vCPU-hours.", "These runs were for 5 cuts of its faces together."]}}